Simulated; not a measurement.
{"formula": "Rb2CaZn2O4", "space_group": "C2/m", "property": "electric field gradients and quadrupole couplings", "method": {"name": "r²SCAN", "program": "dft", "known_error": "In our tests on 74 crystals, 83 quadrupole couplings of various elements lay typically 10% from the measured ones, and within 25% four times in five, though small ones can be far off."}, "notes": ["The gradients are for atoms at rest. Vzz is the tensor's principal value of largest size. A coupling is the size of eQVzz/h, for the isotope's tabulated quadrupole moment Q (Stone, IAEA, INDC(NDS)-0833, 2021). A site's number counts its element's sites in the structure's order.", "The remaining notes are on the crystal's structure and ground state.", "The gap in r²SCAN is typically 20 to 30% too narrow, by our tests."], "caution": "Some of these results are doubtful; see the notes after them.", "values": {"sites": {"Rb": {"Vzz_1e21_V_per_m2": -3.57, "asymmetry": 0.4, "isotope": "87Rb", "quadrupole_coupling_size_MHz": 11.5, "highest_NQR_line_MHz": 5.91}, "Ca": {"Vzz_1e21_V_per_m2": 6.54, "asymmetry": 0.33, "isotope": "43Ca", "quadrupole_coupling_size_MHz": 6.46, "highest_NQR_line_MHz": 1.37}, "Zn": {"Vzz_1e21_V_per_m2": 6.31, "asymmetry": 0.93, "Vzz_axis": "at 83° to its shortest bond (to O)", "isotope": "67Zn", "quadrupole_coupling_size_MHz": 18.6, "highest_NQR_line_MHz": 4.98}, "O1": {"Vzz_1e21_V_per_m2": -3.6, "asymmetry": 0.87, "isotope": "17O", "quadrupole_coupling_size_MHz": 2.23, "highest_NQR_line_MHz": 0.602}, "O2": {"Vzz_1e21_V_per_m2": 6.92, "asymmetry": 0.06, "isotope": "17O", "quadrupole_coupling_size_MHz": 4.28, "highest_NQR_line_MHz": 1.28}}}, "structure": {"cell": {"a": 13.419, "b": 3.479, "c": 6.605, "beta": 108.72}, "sites": [["Rb", "4i", 0.1261, 0, 0.5274], ["Ca", "2a", 0, 0, 0], ["Zn", "4i", 0.3293, 0, 0.0259], ["O", "4i", 0.2033, 0, 0.1392], ["O", "4i", 0.4705, 0, 0.2124]], "relaxed_in": "r²SCAN", "starting_structure": "a calculated one from the Alexandria database"}, "ground_state": {"method": "r²SCAN", "program": "dft", "energy_above_hull_meV_per_atom": 33, "magnetic_order": "none"}, "notes_on_the_results": {"notes": ["Where the asymmetry is near 1, Vzz's sign and axis say little."]}, "run_times": {"this_property": ["r²SCAN single point with electric field gradients (9 atoms, 288 k-points): 33 s on 4 vCPUs (Intel Xeon)."]}}